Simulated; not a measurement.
{"film": "amorphous In–Ga–Zn oxide (In:Ga:Zn = 5:1:3)", "defect": "one H in an oxygen vacancy", "method": "Plane-wave PAW DFT in VASP 6.6.1, with the potentials In_d, Ga_d_GW, Zn, O and H, at 450 eV, in a periodic amorphous cell of about 72 metal atoms, made self-consistent at the one k-point (¼, ¼, ¼). Each run begins with a rough one in PBEsol, which in a charged cell gives a BRMIX warning, as it starts from neutral atoms. Every run is a single point at a structure that r²SCAN relaxed in our DFT code, in a cell that a learned potential had quenched. A defect's structure is a minimum from a search about one site. It needn't be the lowest there, nor its charge the stable one. The cell has one defect for about 100 O, and a uniform background cancels any charge. Its O are matched to the perfect film's by the least movement, which also names any vacant site, and a distance from the defect is from the nearest of that site and its H. r²SCAN and LAK are meta-GGAs, and HSE06 is a screened hybrid. A shift is a core electron's binding energy, as XPS sees it, less its element's mean in the perfect cell. An initial-state shift has no hole, and is that of the depth of r²SCAN's 1s level, for the metals too. A shift with the hole comes from the cost in total energy of taking an electron from one atom's O 1s, In 3d, Ga 2p or Zn 2p shell and out of the cell, while the valence electrons relax, without spin, and the atoms and the other core electrons are held. That cost less the 1s level's depth is set against its mean over eight O, or two atoms of that metal, drawn at random from the perfect cell, and the difference is added to the initial-state shift. A defect's cell is aligned with the perfect one on the levels of the half of the atoms that lie furthest from the defect. The atoms described are any hydroxyl's O, the nearest metal to any H on metal and, where electrons are trapped, the nearby metal or pair of metals whose spheres gain most s electrons in r²SCAN. Beside an H, those must also match the metals that hold the electrons in our DFT code. If that leaves no O or no metal, the most changed one is added, which is that within 4 Å whose 1s level the defect moves most, up or down. In, Ga and Zn count as bonded to O within 2.65, 2.35 and 2.5 Å, and to H within 2.45, 2.2 and 2.25, and H to O within 1.3.", "film's_making": "The film is modelled by 6 cubic, periodic and stoichiometric cells of 168 atoms, with no surface and no hydrogen of their own. A learned potential cooled each from a melt, at 10 K/ps from 1,900 to 700 K, at no pressure. 2 more of this film's cells were dropped for beginning to crystallise. r²SCAN relaxed the cells to zero pressure, though a cube keeps a shear stress of about 1 GPa, and aged them: it put a vacancy (neutral, and +2) or a proton at each O, or a hydride beside each metal atom, relaxed, undid that and relaxed again, and kept any form that was over 0.04 eV lower with no O–O or metal–metal bond. A wider search can still find lower ones. A sputtered or ALD film isn't made so, and its structure may differ.", "known_errors": "An initial-state shift can have the wrong sign beside a defect: in our first 450 or so defects, r²SCAN's hole added 0.4 to 1.0 eV at a hydroxyl, and took 0.3 to 1.0 eV from a metal with trapped electrons, 0.2 ± 0.1 from a hydride's metal and 0.1 ± 0.2 from an O beside a vacancy. Beside a charged defect that was alone, with no free carriers, the shifts would be roughly 0.2 eV higher for each positive charge and lower for each negative one, which can be 100% of them, and that isn't added. The few drawn atoms leave the zero of the shifts with a hole unsure by about 0.04 eV, or 8% of a shift of 0.5 eV. In five defects' cells, a cutoff of 600 eV or four k-points moved r²SCAN's shifts by at most 0.01 eV, or 2% of their mean size. Between gases, such shifts were within about 5% of those of PySCF with all electrons, though each metal had only two or three gases. No larger cell was tried, and no second code has repeated a film.", "lab_check": "Against hydroxyls' measured O 1s shifts in eight crystalline hydroxides and oxyhydroxides, r²SCAN's were 14% (0.16 eV) off on average, mostly too small, which passes our bar of 25%. LAK's and HSE06's were 12% off. In amorphous InGaZnO₄, ZnGa₂O₄ and ZnAl₂O₄, seven separations of O 1s from a metal's line, less the same in that metal's own oxide, were 92% (0.23 eV) off in r²SCAN, which misses that bar, though the sources themselves scatter by 0.1 to 0.3 eV. The shifts of metal–metal bonds in GaSe and InSe had the right sign and were 33% too small, but are too few for a test. No shift at a vacancy or a hydride was checked.", "series": "XPS shifts: single H atoms in oxygen vacancies in amorphous In–Ga–Zn oxide (In:Ga:Zn = 5:1:3)", "cell": {"name": "cell 3, site 114", "atoms_with_no_defect": "In40 Ga8 Zn24 O96", "side_Å": 12.96, "film's_density_g/cm³": 6.31}, "charge": "−1", "hydrogen_is": "H on metal", "metals_about_the_vacant_site_in_the_perfect_film": "In3Zn", "atoms_within_4_Å_of_the_defect_or_described_below,_by_their_numbers_in_this_cell,_xyz_in_Å": "the vacant site: -0.10 0.26 -1.04; H 167: 0.00 0.00 0.00; In 18: 1.50 -0.43 -0.99; O 97: 0.63 1.45 -2.17; Zn 57: -1.18 -1.41 -0.49; O 123: -1.79 -0.49 -2.05; In 30: -0.32 2.72 -0.91; In 16: -0.59 0.32 -3.57; O 81: 0.43 -2.54 -0.47; O 93: 1.01 -1.10 -3.15; O 79: -1.45 -1.76 1.57; O 126: -0.34 2.50 1.18; O 82: 2.67 -0.92 0.74; O 87: 0.71 0.51 3.02; Zn 66: -0.86 -0.65 3.02; O 109: -2.48 2.50 -0.71; In 3: -2.36 1.95 1.36; In 27: -3.43 0.71 -1.67; O 73: 3.11 0.64 -2.15; In 19: 0.09 -3.24 1.58; O 120: -3.56 0.28 0.61; O 155: 1.69 3.52 -0.66; O 164: -2.64 1.59 -3.51; In 4: 2.75 0.13 2.63; O 74: -1.93 1.03 3.19; O 108: -2.98 -2.44 -0.62; In 12: 2.59 2.74 -2.42; In 37: 1.55 3.29 1.51; In 25: 0.61 2.45 -5.37", "about_this_form": ["A wider search in r²SCAN has since found a lower form at this site and charge.", "In r²SCAN this form's highest filled level lies over the conduction edge or within 0.3 eV of it, so in a larger cell the band may take its electrons.", "Its H is bonded as at charge +1, and metals nearby trap the two further electrons. Except in Ga-rich films with no In, such forms nearly always lie over their site's form at +1 in HSE06, even with the Fermi level at the conduction edge."], "atoms": [{"line": "O 1s of atom 97", "is": "the most changed O within 4 Å", "neighbours_(and_how_many_O_each_metal_has)": "In at 2.03 Å (5 O), In at 2.17 Å (5 O), In at 2.36 Å (7 O), In at 2.38 Å (5 O)", "from_the_defect_Å": 1.8, "in_the_perfect_film": "In at 2.08 Å (5 O), In at 2.22 Å (6 O), In at 2.31 Å (5 O), In at 2.31 Å (5 O)", "moved_from_there_Å": 1.69, "initial-state_shift_in_r²SCAN_eV": -0.56, "of_which_the_change_from_the_perfect_film_eV": -0.69, "shift_with_the_hole_eV": {"r²SCAN": -0.88, "LAK": -0.92, "HSE06": -0.91}}, {"line": "In 3d of atom 18", "is": "the nearest metal to an H on metal", "neighbours": "O at 2.15, 2.25, 2.31, 2.38 and 2.43 Å; H at 1.85 Å; nearest metal Zn at 2.90 Å", "from_the_defect_Å": 1.74, "in_the_perfect_film": "O at 2.12, 2.15, 2.22, 2.27, 2.31 and 2.44 Å; nearest metal Zn at 3.11 Å", "moved_from_there_Å": 0.4, "initial-state_shift_in_r²SCAN_eV": 0.39, "of_which_the_change_from_the_perfect_film_eV": 0.05, "shift_with_the_hole_eV": {"r²SCAN": 0.06, "LAK": 0.1, "HSE06": 0.07}}, {"line": "In 3d of atom 25", "is": "a metal with a share of the trapped electrons", "neighbours": "O at 2.15, 2.26, 2.29, 2.38 and 2.65 Å; nearest metal In at 3.04 Å", "from_the_defect_Å": 4.92, "in_the_perfect_film": "O at 2.08, 2.09, 2.22, 2.23, 2.29 and 2.40 Å; nearest metal In at 3.23 Å", "moved_from_there_Å": 0.17, "s_electrons_gained_in_r²SCAN": 0.15, "initial-state_shift_in_r²SCAN_eV": 0.5, "of_which_the_change_from_the_perfect_film_eV": 0.24, "shift_with_the_hole_eV": {"r²SCAN": -0.23, "LAK": -0.2, "HSE06": -0.29}}, {"line": "In 3d of atom 16", "is": "a metal with a share of the trapped electrons", "neighbours": "O at 2.10, 2.17, 2.18, 2.41 and 2.41 Å; nearest metal In at 3.04 Å", "from_the_defect_Å": 2.58, "in_the_perfect_film": "O at 2.05, 2.08, 2.08, 2.22 and 2.46 Å; nearest metal Zn at 3.13 Å", "moved_from_there_Å": 0.58, "s_electrons_gained_in_r²SCAN": 0.06, "initial-state_shift_in_r²SCAN_eV": -0.02, "of_which_the_change_from_the_perfect_film_eV": -0.25, "shift_with_the_hole_eV": {"r²SCAN": -0.66, "LAK": -0.7, "HSE06": -0.72}}], "other_atoms_within_4_Å": {"columns": "the atom (and its neighbours), its distance from the defect in Å, its initial-state shift in r²SCAN, and the change in that from the perfect film, in eV", "rows": ["Zn 57 (4 O and 1 H, was 5 O) 1.90 -0.11 0.00", "O 123 (In2Zn, was In2GaZn) 2.11 -0.63 -0.61", "In 30 (5 O) 2.47 -0.25 -0.40", "O 81 (In3Zn) 2.62 -0.25 -0.32", "O 93 (In3Zn) 2.75 -0.17 -0.22", "O 79 (In2Zn2) 2.77 0.24 -0.01", "O 126 (In3, was In2Ga) 2.79 -0.41 -0.25", "O 82 (In3) 2.92 -0.50 -0.24", "O 87 (InGaZn, was In2GaZn) 3.15 -0.47 -0.44", "Zn 66 (4 O) 3.20 -0.12 0.03", "O 109 (In4) 3.29 0.06 -0.18", "In 3 (5 O) 3.35 -0.27 -0.08", "In 27 (6 O) 3.41 0.03 0.06", "O 73 (In3Zn) 3.42 0.00 -0.17", "In 19 (5 O) 3.60 0.03 -0.06", "O 120 (In4) 3.62 0.49 -0.02", "O 155 (In3Zn, was In3) 3.73 -0.32 -0.28", "O 164 (In4, was In3) 3.79 0.38 0.40", "In 4 (6 O) 3.81 -0.12 -0.08", "O 74 (InGaZn2) 3.87 0.01 0.09", "O 108 (In2GaZn) 3.90 0.21 0.25", "In 12 (7 O, was 6 O) 3.91 0.09 0.18", "In 37 (5 O) 3.94 -0.43 -0.11"]}, "initial-state_shifts_in_r²SCAN_of_the_cell's_95_O": {"mean_change_from_the_perfect_film_of_the_15_within_4_Å_eV": -0.18, "greatest_eV": {"here": 0.61, "at_the_same_sites_in_the_perfect_film": 0.79}, "number_over_+0.8_eV": {"here": 0, "at_the_same_sites_in_the_perfect_film": 0}}, "rough_addition_to_the_shifts_beside_the_defect_if_it_were_alone,_with_no_background_or_free_carriers,_as_a_point_charge_in_the_film's_calculated_static_permittivity_eV": -0.18, "mean_seconds_for_one_hole_on_16_vCPUs,_with_the_last_two_starting_from_r²SCAN's_orbitals": {"the start in PBEsol": 251, "r²SCAN": 411, "LAK": 523, "HSE06": 2558}, "run_times": ["r²SCAN ground state, with core levels and field gradients, in VASP, 2 runs (168 atoms): 543 to 646 s each on 16 vCPUs (AMD EPYC, Intel Xeon).", "single points with a core hole in r²SCAN, then LAK, then HSE06, in VASP, 4 runs (168 atoms): 3,139 to 4,348 s each on 16 vCPUs (AMD EPYC, Intel Xeon).", "LAK ground state, with core levels and field gradients, in VASP (168 atoms): 860 s on 16 vCPUs (AMD EPYC).", "HSE06 ground state, with core levels and field gradients, in VASP (168 atoms): 3,912 s on 16 vCPUs (AMD EPYC)."]}